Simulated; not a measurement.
{"title": "HCl splitting its H–Cl bond, from starts over GaCl₂ and As, on bare GaAs(110) (after 2 HCl)", "sort": "a cation's further halogenation", "process": "chemical etching, by neutral molecules or atoms in a vacuum, with no ions, light or solvent", "equation": "*GaCl₂ + HCl(g) → *GaCl₂–Cl + H (on 1 As), where Cl65 is shared with Ga54", "notation": "A star marks an atom that is bound to the rest of the solid, a dot a dangling bond, and (g) one molecule or atom in the gas. A cation is written with every halogen that touches it, shared ones included, and without its other anions, so that isn't its valence.", "surface": "bare GaAs(110). The surface had already been through *Ga + *As + HCl(g) → *Ga–Cl + *As–H. Then came *GaCl + *As + HCl(g) → *GaCl–Cl + *As–H. Each earlier step gave the lowest such product that a search found, whatever its barrier.", "molecules": ["HCl, hydrogen chloride"], "series": [{"series": "A molecule parts over two of the surface's atoms (the etchant: HCl; the proton's relay: none; the earlier steps: 2 × HCl on one cation; the atoms to which its halves are drawn: a cation and As)", "what_changes": "the surface and its site", "here": "bare GaAs(110); Ga and As"}, {"series": "A molecule parts over two of the surface's atoms (the etchant: HCl; the proton's relay: none; the surface: bare GaAs(110); the atoms to which its halves are drawn: Ga and As; the earlier steps' gas: HCl)", "what_changes": "the number of earlier steps on that atom", "here": "2"}, {"series": "A molecule parts over two of the surface's atoms (the etchant: HX; the proton's relay: none; the surface: bare GaAs(110); the earlier steps: 2 × HX on one Ga; the atoms to which its halves are drawn: Ga and As)", "what_changes": "the halogen X", "here": "Cl"}], "method": {"slab": "The slab was cut from the bulk crystal, with 5 atomic layers and a bare, relaxed back. The lowest 2 are held. For this record DFT relaxed all but the 24 held atoms of the slab's 64 (Ga₃₀As₃₀H₂Cl₂), in a periodic cell of 11.98 by 11.30 Å at 90° (1.35 nm²) that is 25 Å high. The cell's sides and the held atoms' places were set beforehand, with our DFT code, another plane-wave PAW code.", "dft": "Plane-wave PAW DFT in VASP 6.6.1, with a cutoff of 500 eV, a 2×2 mesh of k-points shifted from Γ by 0.5 and 0.5 of a step, Gaussian smearing of 0.01 eV and a dipole correction. Each gas is one molecule in a box, at the same cutoff. The PAW datasets are VASP's As_GW, As_d, Cl_h, Ga_d and H_GW, whose projectors are applied in real space on slabs. Of an element's two, the one with the d shell as valence is for its atoms in the bonds that the search named, those that leave, those bound to N, O or F before the step, and a gas's. Structures were converged on r²SCAN+rVV10's own forces, to 0.045 eV/Å unless a doubt says otherwise, by our optimiser, in which a learned potential only chooses the next point. Each energy is then a single point from a fresh start, with its total moment held at a whole number. Where a closed shell on a slab had orbitals that polarise easily, or a narrow gap, a start with opposed moments was tried too, and a triplet if that won, if the gap was narrow or, in r²SCAN+rVV10, if one atom had filled and empty levels close together. A molecule with a small gap was tried at other total moments. Other methods began from r²SCAN+rVV10's moments, and on a slab kept an open shell's total. The lowest state is given, and that search can miss a lower one. The values in HSE06-D3(BJ), rev-vdW-DF2 and RPBE are such single points on r²SCAN+rVV10's structures, and not those methods' own minima or saddles. RPBE has no dispersion term, so can put a state that dispersion binds, as it does a large adsorbed molecule, far too high. Short launches in RPBE start each run, seed its spins, and print the charges of r²SCAN+rVV10's orbitals, which they then hold still. Their energies and forces, of which VASP can warn, aren't used. HSE06's exact exchange is on VASP's coarser grid (PRECFOCK = Fast), which by an estimate puts about 1% of such cases off by 0.02 to 0.05 eV, or over 10% of a small value.", "search": "Paths were searched with the potential PET-MAD (PET-MAD-S 1.6, learned from r²SCAN without spin), with D3(BJ) added. From 3 choices of reacting atoms it relaxed 97 poses with the bonds half made, tried to climb from 4 of them to saddles, and drove the bonds from 10 other starts, and found 9 paths, repeats included. 3 of the lowest paths were then tried in DFT. The record gives one that runs downhill from the gas if there is one, and otherwise the lowest, preferring those without side reactions. Each saddle has a negative curvature in DFT, and was followed down on both sides. A lower path, or another reaction altogether, may exist. Any barrier between the gas and the path's start wasn't searched for in DFT. Beside those counts, a second search from 23 new starts, with another learned potential, offered DFT two further paths. The path that is given came from it.", "zero_point_terms": "They are harmonic, from the vibrations of 13 atoms at and around the reacting bonds, with all the others held. DFT's are from central differences of 0.03 Å, which soften the turning of an X–H, so that a free H₂'s or HF's reads up to about 200i cm⁻¹. "}, "known_errors": ["This sort of step hasn't been checked against measurements. Where 17 saddles from the same search were set against experiments, mostly for small molecules on silicon and metals, r²SCAN+rVV10's energy from the gas was off by 0.38 eV on average (70% of their mean size), and too low in 16. These checks, and any counts of repeated searches, are from calculations in our DFT code, another code. The quickest 26 of 28 steps that were searched afresh in both codes had the same sort of outcome, though in one a search found only a part of the path. Their r²SCAN+rVV10 barriers and other energies differed by a mean 0.018 eV (under 2%), and by at most 0.05 eV but for two reaction energies (0.13 and 0.28 eV), whose searches probably found different products. The other 2 weren't compared.", "In a random 44 steps with a whole barrier, a harder search from another seed moved that by a mean 0.04 eV (3%), and lowered no highest saddle by over 0.05 eV, but in two it found only a barrier 0.3 or 0.5 eV (5 or 48%) higher. Of eight with a partial or stray path, it lowered one by 1.05 eV (75% of those barriers' mean). Of 11 with no barrier, it gave a saddle in one. ", "Energies are electronic ones, extrapolated to no smearing, with no zero-point, thermal or entropy terms and no spin–orbit coupling. They hold for this slab and coverage, and the slab's size wasn't varied for this case.", "A surface that earlier steps prepared may not be in its lowest form. "], "reacting_bonds": {"mechanism_searched": "The molecule's Cl goes to Ga. Its H is drawn towards As, but may end elsewhere.", "site_and_mechanism": "over two atoms that aren't bonded", "bonds_to_form": ["Ga49–Cl65"], "bonds_to_break": ["Cl65–H66"], "pairs_that_the_search_drew_together": ["As60–H66"]}, "outcome": "Two saddles were found on the path. On its path the gas has already split at other atoms by intermediate 1, at -1.56 eV in r²SCAN+rVV10, and the way on to the named cation is uphill.", "values": [{"quantity": "barrier", "definition": "The energy of saddle 2 less that of intermediate 1. It's the path's largest rise from a minimum to a later saddle.", "eV": {"r²SCAN+rVV10": 1.07, "HSE06-D3(BJ)": 1.12, "rev-vdW-DF2": 0.93, "RPBE": 0.88}, "agreement": "The slab's 3 methods with dispersion span 0.19 eV, or 18% of r²SCAN+rVV10's value.", "zero_point_term_to_add_eV": {"r²SCAN+rVV10": -0.02}}, {"quantity": "saddle's energy from the gas", "definition": "The energy of saddle 1 less that of the reactants apart. It's negative where the saddle lies below the gas's level.", "eV": {"r²SCAN+rVV10": -0.11, "HSE06-D3(BJ)": -0.08, "rev-vdW-DF2": -0.02, "RPBE": 0.49}, "agreement": "The slab's 3 methods with dispersion agree on the sign, and span 0.09 eV, or 82% of r²SCAN+rVV10's value. RPBE, without dispersion, has the opposite sign to r²SCAN+rVV10.", "zero_point_term_to_add_eV": {"r²SCAN+rVV10": -0.04}}, {"quantity": "reverse barrier", "definition": "The energy of saddle 1 less that of intermediate 1. It's the largest such rise on the way back from the path's end.", "eV": {"r²SCAN+rVV10": 1.45, "HSE06-D3(BJ)": 1.55, "rev-vdW-DF2": 1.35, "RPBE": 1.36}, "agreement": "The slab's 3 methods with dispersion span 0.20 eV, or 14% of r²SCAN+rVV10's value.", "zero_point_term_to_add_eV": {"r²SCAN+rVV10": -0.09}}, {"quantity": "adsorption energy", "definition": "The energy of the path's start less that of the reactants apart. It's negative where the gas binds, before it reacts. Only places near the reacting sites were searched.", "eV": {"r²SCAN+rVV10": -0.4, "HSE06-D3(BJ)": -0.44, "rev-vdW-DF2": -0.37, "RPBE": 0.05}, "agreement": "The slab's 3 methods with dispersion agree on the sign, and span 0.07 eV, or 18% of r²SCAN+rVV10's value. RPBE, without dispersion, has the opposite sign to r²SCAN+rVV10.", "zero_point_term_to_add_eV": {"r²SCAN+rVV10": 0.04}}, {"quantity": "reaction energy", "definition": "The energy of the path's end less that of the reactants apart. It's negative where the step releases energy. The product is the minimum in which this path ends, and may not be the lowest.", "eV": {"r²SCAN+rVV10": -0.86, "HSE06-D3(BJ)": -0.87, "rev-vdW-DF2": -0.76, "RPBE": -0.29}, "agreement": "The slab's 3 methods with dispersion agree on the sign, and span 0.11 eV, or 13% of r²SCAN+rVV10's value. RPBE, without dispersion, has the same sign as r²SCAN+rVV10.", "zero_point_term_to_add_eV": {"r²SCAN+rVV10": 0.04}}], "rate_constants": {"about": "log₁₀ of rates in s⁻¹ over one saddle at one site, by harmonic transition-state theory. Each takes its method's energies, and r²SCAN+rVV10's quantum vibrations of the atoms that the zero-point terms cover, with those under 50 cm⁻¹ raised to that. The spread is that of the methods with dispersion. It isn't the whole error, since tunnelling, other paths, anharmonic motion and the other atoms' entropy are left out. None is given where a barrier is too low for the theory, or from a molecule that the method binds by under 3kT. They haven't been checked against measurements, and aren't rates of growth or etching.", "tables": [{"of": "From the gas over saddle 1. It's for a free site and an ideal gas at 1 Torr, and holds while adsorbed molecules mostly desorb again. None is given where they would mostly fill the site.", "rates": [{"celsius": 25, "log10_per_second": {"r²SCAN+rVV10": null, "HSE06-D3(BJ)": 4.6, "rev-vdW-DF2": 3.5, "RPBE": -5.0}}, {"celsius": 250, "log10_per_second": {"r²SCAN+rVV10": 3.9, "HSE06-D3(BJ)": 3.7, "rev-vdW-DF2": 3.0, "RPBE": -1.8}, "spread_in_decades": 0.9}, {"celsius": 600, "log10_per_second": {"r²SCAN+rVV10": 3.5, "HSE06-D3(BJ)": 3.3, "rev-vdW-DF2": 3.0, "RPBE": 0.1}, "spread_in_decades": 0.5}]}, {"of": "From intermediate 1 over saddle 2.", "rates": [{"celsius": 25, "log10_per_second": {"r²SCAN+rVV10": -5.0, "HSE06-D3(BJ)": -5.9, "rev-vdW-DF2": -2.6, "RPBE": -1.8}, "spread_in_decades": 3.3}, {"celsius": 250, "log10_per_second": {"r²SCAN+rVV10": 2.7, "HSE06-D3(BJ)": 2.2, "rev-vdW-DF2": 4.1, "RPBE": 4.5}, "spread_in_decades": 1.9}, {"celsius": 600, "log10_per_second": {"r²SCAN+rVV10": 6.8, "HSE06-D3(BJ)": 6.5, "rev-vdW-DF2": 7.6, "RPBE": 7.9}, "spread_in_decades": 1.1}]}, {"of": "Backwards from intermediate 1 over saddle 1.", "rates": [{"celsius": 25, "log10_per_second": {"r²SCAN+rVV10": -10.5, "HSE06-D3(BJ)": -12.1, "rev-vdW-DF2": -8.8, "RPBE": -8.9}, "spread_in_decades": 3.3}, {"celsius": 250, "log10_per_second": {"r²SCAN+rVV10": -0.5, "HSE06-D3(BJ)": -1.4, "rev-vdW-DF2": 0.5, "RPBE": 0.5}, "spread_in_decades": 1.9}, {"celsius": 600, "log10_per_second": {"r²SCAN+rVV10": 4.9, "HSE06-D3(BJ)": 4.3, "rev-vdW-DF2": 5.5, "RPBE": 5.4}, "spread_in_decades": 1.2}]}]}, "states": {"about": "All of these are r²SCAN+rVV10's, unless a key names another method. An atom's number is its place in the cell, and a bonded neighbour is any atom within about 1.3 times the sum of the covalent radii, which at a saddle can be a mere contact. Energies count from the surface before the step, with any arriving gas far away. An imaginary wavenumber is from DFT's curvature along a direction that the optimiser's model gave, so its size is roughly a lower limit. Stiff vibrations are the harmonic ones above 1300 cm⁻¹, of the atoms around the reacting bonds alone. A slab's gap and edges are those of the whole thin slab at its k-points, surface states and underside included, so they aren't the material's own. Those points omit Γ, so they can overstate even the slab's gap, and serve only to compare states. Where a molecule has no bound empty level, its LUMO is a state of its box. The dipole is the whole cell's, and is positive where its positive end is on top. Bader's charges are from VASP's smooth valence density, in basins that critic2 found, and in tests lay up to 0.23 e from those of our DFT code (about 6% of Si's, and 10% of H's). ", "in_order": [{"state": "the surface before the step", "is": "a minimum", "stiff_vibrations_per_cm": [2197, 2197], "bonded_neighbours_Å": {"Ga49": "Cl61 2.14, Cl63 2.34, As59 2.45, As55 2.45", "As60": "Ga54 2.40, Ga50 2.44, Ga37 2.48"}, "bader_charges_e": {"Ga49": 1.2, "As60": -0.59}, "gap_eV": {"r²SCAN+rVV10": 1.66, "HSE06-D3(BJ)": 2.03}, "band_edges_from_the_vacuum_eV": {"r²SCAN+rVV10": {"highest_filled": -5.83, "lowest_empty": -4.17}, "HSE06-D3(BJ)": {"highest_filled": -6.01, "lowest_empty": -3.98}}, "dipole_e_Å": -0.2}, {"state": "the arriving gas", "is": "a molecule of HCl", "lengths_Å": {"Cl65–H66": 1.28}, "stiff_vibrations_per_cm": [2979], "bonded_neighbours_Å": {"Cl65": "H66 1.28", "H66": "Cl65 1.28"}, "bader_charges_e": {"Cl65": -0.3, "H66": 0.3}, "homo_lumo_gap_eV": {"r²SCAN+rVV10": 7.79, "HSE06-D3(BJ)": 8.3}}, {"state": "the path's start", "is": "a minimum", "energy_eV": -0.4, "lengths_Å": {"Ga49–Cl65": 4.86, "Cl65–H66": 1.3, "As60–H66": 3.34}, "stiff_vibrations_per_cm": [2192, 2233, 2692], "bonded_neighbours_Å": {"Ga49": "Cl61 2.14, Cl63 2.38, As59 2.44, As55 2.45", "As60": "Ga54 2.41, Ga50 2.43, Ga37 2.46", "Cl65": "H66 1.30", "H66": "Cl65 1.30"}, "bader_charges_e": {"Ga49": 1.19, "As60": -0.6, "Cl65": -0.35, "H66": 0.35, "sum over the atoms from the gas": 0.01}, "gap_eV": {"r²SCAN+rVV10": 1.64, "HSE06-D3(BJ)": 2.02}, "dipole_e_Å": -0.12}, {"state": "saddle 1", "is": "a saddle", "energy_eV": -0.11, "lengths_Å": {"Ga49–Cl65": 5.09, "Cl65–H66": 1.59, "As60–H66": 1.81}, "angles_deg": {"H66–Cl65–Ga49": 94}, "imaginary_wavenumber_per_cm": 713, "stiff_vibrations_per_cm": [2196, 2200], "bonded_neighbours_Å": {"Ga49": "Cl61 2.14, Cl63 2.36, As59 2.44, As55 2.45", "As60": "H66 1.81, Ga50 2.44, Ga54 2.44, Ga37 2.48", "Cl65": "H66 1.59, Ga54 2.48", "H66": "Cl65 1.59, As60 1.81"}, "bader_charges_e": {"Ga49": 1.19, "As60": -0.64, "Cl65": -0.49, "H66": 0.23, "sum over the atoms from the gas": -0.26}, "gap_eV": {"r²SCAN+rVV10": 1.66, "HSE06-D3(BJ)": 2.05}, "dipole_e_Å": -0.27, "other_bonds_since_the_reactants": "Ga54–Cl65 formed"}, {"state": "intermediate 1", "is": "a minimum", "energy_eV": -1.56, "lengths_Å": {"Ga49–Cl65": 5.04, "Cl65–H66": 4.04, "As60–H66": 1.51}, "stiff_vibrations_per_cm": [2157, 2191, 2198], "bonded_neighbours_Å": {"Ga49": "Cl61 2.14, Cl63 2.39, As59 2.44, As55 2.44", "As60": "H66 1.51, Ga50 2.47, Ga37 2.48, Ga54 2.49", "Cl65": "Ga54 2.21", "H66": "As60 1.51"}, "bader_charges_e": {"Ga49": 1.18, "As60": -0.28, "Cl65": -0.61, "H66": -0.19, "sum over the atoms from the gas": -0.8}, "gap_eV": {"r²SCAN+rVV10": 1.68, "HSE06-D3(BJ)": 2.06}, "dipole_e_Å": -0.32, "other_bonds_since_the_reactants": "Ga54–Cl65 formed"}, {"state": "saddle 2", "is": "a saddle", "energy_eV": -0.49, "lengths_Å": {"Ga49–Cl65": 3.17, "Cl65–H66": 3.87, "As60–H66": 1.51}, "angles_deg": {"H66–Cl65–Ga49": 101}, "stiff_vibrations_per_cm": [2130, 2159, 2192], "bonded_neighbours_Å": {"Ga49": "Cl61 2.12, Cl63 2.22, As59 2.38", "As60": "H66 1.51, Ga50 2.44, Ga37 2.46, Ga54 2.48", "Cl65": "Ga54 2.27", "H66": "As60 1.51"}, "bader_charges_e": {"Ga49": 1.26, "As60": -0.28, "Cl65": -0.64, "H66": -0.19, "sum over the atoms from the gas": -0.82}, "gap_eV": {"r²SCAN+rVV10": 1.5, "HSE06-D3(BJ)": 1.91}, "dipole_e_Å": -0.12, "other_bonds_since_the_reactants": "Ga54–Cl65 formed, and Ga49–As55 parted"}, {"state": "the path's end", "is": "a minimum", "energy_eV": -0.86, "lengths_Å": {"Ga49–Cl65": 2.31, "Cl65–H66": 3.8, "As60–H66": 1.51}, "stiff_vibrations_per_cm": [2119, 2124, 2193], "bonded_neighbours_Å": {"Ga49": "Cl61 2.13, Cl63 2.27, Cl65 2.31, As59 2.43", "As60": "H66 1.51, Ga54 2.45, Ga50 2.45, Ga37 2.46", "Cl65": "Ga49 2.31, Ga54 2.47", "H66": "As60 1.51"}, "bader_charges_e": {"Ga49": 1.36, "As60": -0.29, "Cl65": -0.59, "H66": -0.19, "sum over the atoms from the gas": -0.78}, "gap_eV": {"r²SCAN+rVV10": 1.67, "HSE06-D3(BJ)": 2.07}, "dipole_e_Å": -0.15, "other_bonds_since_the_reactants": "Ga54–Cl65 formed, and Ga49–As55 parted"}]}, "structures": {"about": "Positions in Å of the reacting groups and the atoms that hold them, with the vacuum along +z. The minima and saddles are r²SCAN+rVV10's. The slab is periodic in its plane, so two bonded atoms may be printed a cell apart.", "the path's start": "Ga37 2.18 8.47 12.35; Ga49 3.97 1.65 15.41; Ga50 3.98 5.86 14.01; Ga54 0.03 6.04 13.91; As55 6.12 1.59 14.24; As59 1.86 1.51 14.19; As60 2.04 7.24 14.48; Cl61 3.96 0.69 17.33; Cl63 3.85 3.98 15.87; Cl65 0.26 4.63 16.43; H66 1.55 4.53 16.37", "saddle 1": "Ga37 2.19 8.58 12.33; Ga49 4.00 1.68 15.41; Ga50 4.04 5.74 14.03; Ga54 -0.06 5.89 13.95; As55 6.14 1.58 14.22; As59 1.85 1.59 14.25; As60 2.03 7.09 14.30; Cl61 4.03 0.70 17.31; Cl63 4.03 4.00 15.85; Cl65 0.42 5.18 16.28; H66 1.35 6.39 15.82", "saddle 2": "Ga37 2.19 8.58 12.18; Ga49 2.83 2.52 15.99; Ga50 4.17 5.85 13.96; Ga54 -0.08 5.72 14.20; As55 5.85 1.45 14.40; As59 1.72 1.56 14.13; As60 2.03 7.01 14.06; Cl61 2.77 1.73 17.96; Cl63 4.08 4.35 16.02; Cl65 0.36 4.51 16.08; H66 2.12 7.87 15.29", "the path's end": "Ga37 2.18 8.60 12.16; Ga49 2.04 3.07 16.17; Ga50 4.16 5.80 14.01; Ga54 -0.10 5.81 14.04; As55 5.82 1.41 14.37; As59 1.73 1.61 14.25; As60 2.03 7.02 14.04; Cl61 2.04 2.25 18.13; Cl63 3.90 4.37 16.02; Cl65 0.31 4.59 16.15; H66 2.05 7.86 15.29"}, "run_times": ["search for the lowest product with the learned potential PET-MAD and D3(BJ), 3 runs (62 to 66 atoms): 119 to 178 s each on 16 vCPUs (AMD EPYC).", "r²SCAN+rVV10 relaxation in VASP, with the learned potential PET-MAD choosing the steps, 10 runs (60 to 66 atoms): 416 to 1,839 s each on 32 vCPUs (AMD EPYC, Intel Xeon).", "r²SCAN+rVV10 single point in VASP, after a rough start in RPBE, 15 runs (60 to 66 atoms): 447 to 3,159 s each on 32 vCPUs (AMD EPYC, Intel Xeon).", "r²SCAN+rVV10 relaxation of a molecule in VASP, with the learned potential PET-MAD choosing the steps (2 atoms): 57 s on 8 vCPUs (AMD EPYC).", "r²SCAN+rVV10 single point of a molecule in VASP, after a rough start in RPBE (2 atoms): 91 s on 8 vCPUs (AMD EPYC).", "relaxations with the learned potential PET-MAD and D3(BJ) (64 atoms): 86 s on 8 vCPUs (AMD EPYC).", "search for the step's paths with the learned potential PET-MAD and D3(BJ) (66 atoms): 805 s on 16 vCPUs (AMD EPYC).", "starts for a second search with the learned potential PET-MAD and D3(BJ) (66 atoms): 200 s on 8 vCPUs (AMD EPYC).", "searches for saddles and their ends with a learned potential, and not DFT (66 atoms): 48 s on one shared H100.", "single points on a second search's paths with the learned potential PET-MAD and D3(BJ) (66 atoms): 54 s on 4 vCPUs (AMD EPYC).", "r²SCAN+rVV10 search for saddles and their ends in VASP, with the learned potential PET-MAD choosing the steps (66 atoms): 27,214 s on 32 vCPUs (Intel Xeon).", "rev-vdW-DF2 single point of a molecule in VASP, after a rough start in RPBE (2 atoms): 48 s on 8 vCPUs (AMD EPYC).", "RPBE single point of a molecule in VASP, after a rough start in RPBE (2 atoms): 26 s on 8 vCPUs (AMD EPYC).", "HSE06-D3(BJ) single point of a molecule in VASP, after a rough start in RPBE (2 atoms): 37 s on 8 vCPUs (AMD EPYC).", "rev-vdW-DF2 single point in VASP, after a rough start in RPBE, 6 runs (64 to 66 atoms): 771 to 1,149 s each on 32 vCPUs (AMD EPYC, Intel Xeon).", "RPBE single point in VASP, after a rough start in RPBE, 6 runs (64 to 66 atoms): 428 to 658 s each on 32 vCPUs (AMD EPYC, Intel Xeon).", "HSE06-D3(BJ) single point in VASP, after a rough start in RPBE, 6 runs (64 to 66 atoms): 1,908 to 2,959 s each on 32 vCPUs (AMD EPYC, Intel Xeon).", "r²SCAN+rVV10 force constants by finite differences in VASP, 6 runs (64 to 66 atoms): 10,250 to 14,437 s each on 32 vCPUs (AMD EPYC, Intel Xeon).", "r²SCAN+rVV10 force constants by finite differences in VASP (2 atoms): 359 s on 8 vCPUs (AMD EPYC)."]}